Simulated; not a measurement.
{"formula": "LaHfTaO6", "space_group": "P-31c", "property": "Seebeck coefficient against doping and temperature", "of": {"carriers": "electrons"}, "method": {"name": "Boltzmann equation at a constant relaxation time, on r²SCAN's bands with spin–orbit coupling", "program": "The DFT code and BoltzTraP2 26.3.1", "known_error": "In our only tests with gaps over 1 eV in r²SCAN, on three oxides and TiCoSb, whose gaps reach 2.2 eV, it fell short of all 14 measured coefficients, typically by a third. Our checks add no k-points between the lines that a note describes, so a value can occasionally be off by several times what they show, above all where many bands cross near an edge, as in a supercell."}, "notes": ["Each mass is that of one parabolic band with as many electrons and the same conductivity or Seebeck coefficient.", "The values without an axis are for grains of all orientations side by side.", "While one sign of carrier conducts, the coefficient depends on how the relaxation time changes with energy, and not on its length. The second set of values has scattering in proportion to the density of states, which in doped crystals missed measurements by more, nearly always falling short, and sometimes had the wrong sign.", "Doping only moves the Fermi level in the static crystal's bands, which is crude at 10²¹ per cm³. Phonon drag and polarons are left out, and whether the crystal can be so doped or so heated isn't calculated.", "The remaining notes are on the crystal's structure and ground state.", "In a wide-gap oxide of Ti, V, Nb, Ta, Mo or W, the gap in r²SCAN is typically 0 to 15% below the measured edge of absorption, by our tests."], "caution": "Some of these results are doubtful; see the notes after them.", "values": {"net_doping_per_cm3": [1e+18, 1e+19, 1e+20, 1e+21], "seebeck_coefficient_microvolt_per_K": {"300 K": [-740, -542, -346, -162], "600 K": [-810, -612, -414, -217], "900 K": [-843, -645, -446, -248]}, "seebeck_coefficient_with_scattering_by_density_of_states_microvolt_per_K": {"300 K": [-662, -464, -270, -108], "600 K": [-763, -565, -367, -176], "900 K": [-810, -612, -414, -218]}, "seebeck_coefficient_by_axis_microvolt_per_K": {"a": {"300 K": [-744, -545, -349, -163], "600 K": [-812, -613, -415, -218], "900 K": [-844, -645, -447, -248]}, "c": {"300 K": [-686, -488, -294, -132], "600 K": [-781, -583, -385, -192], "900 K": [-834, -636, -438, -243]}}, "conductivity_over_relaxation_time_1e18_per_ohm_m_s": {"300 K": [0.0068, 0.068, 0.67, 6.0], "600 K": [0.0046, 0.046, 0.46, 4.2], "900 K": [0.0033, 0.033, 0.33, 3.1]}, "conductivity_over_relaxation_time_by_axis_1e18_per_ohm_m_s": {"a": {"300 K": [0.0096, 0.096, 0.94, 8.6], "600 K": [0.0066, 0.066, 0.65, 6.1], "900 K": [0.0048, 0.048, 0.48, 4.5]}, "c": {"300 K": [0.0012, 0.012, 0.11, 0.79], "600 K": [0.00059, 0.0059, 0.058, 0.5], "900 K": [0.00039, 0.0039, 0.039, 0.35]}}, "fermi_level_above_the_conduction_band_bottom_eV": {"300 K": [-0.16, -0.1, -0.04, 0.04], "600 K": [-0.38, -0.26, -0.14, -0.01], "900 K": [-0.62, -0.45, -0.27, -0.08]}, "conductivity_mass_in_electron_masses": {"300 K": [4.2, 4.2, 4.2, 4.7], "600 K": [6.1, 6.1, 6.2, 6.6], "900 K": [8.5, 8.5, 8.5, 9.0]}, "seebeck_mass_in_electron_masses": {"300 K": [6.8, 6.8, 6.8, 6.8], "600 K": [5.8, 5.8, 5.8, 5.6], "900 K": [5.0, 5.0, 5.0, 4.8]}, "highest_power_factor_over_relaxation_time_1e10_W_per_m_K2_s": {"300 K": 16, "600 K": 20, "900 K": 19}, "doping_at_that_power_factor_per_cm3": {"300 K": 9e+20, "600 K": 1e+21, "900 K": 1e+21}, "seebeck_coefficient_at_that_power_factor_microvolt_per_K": {"300 K": -167, "600 K": -217, "900 K": -248}, "gap_of_these_bands_eV": 4.81}, "structure": {"cell": {"a": 5.393, "c": 10.236}, "sites": [["La", "2b", 0, 0, 0], ["Hf", "2c", "1/3", "2/3", 0.25], ["Ta", "2d", "2/3", "1/3", 0.25], ["O", "12i", 0.0122, 0.3745, 0.6424]], "relaxed_in": "r²SCAN", "starting_structure": "a calculated one from the Alexandria database"}, "ground_state": {"method": "r²SCAN", "program": "dft", "energy_above_hull_meV_per_atom": 49, "magnetic_order": "none"}, "notes_on_the_results": {"notes": ["The bands have a gap of 4.81 eV, against a gap of 4.87 eV without spin–orbit coupling. r²SCAN puts empty f bands too low and filled ones too high, so these results would be unreliable if the narrow f bands of La lay near a band edge, which this calculation doesn't tell.", "Within 0.3 eV of their bottom, the conduction bands have minima at a point near k = (0.67, −0.33, 0.08) (2 valleys), at a point near k = (0.67, −0.33, 0.11) (2 valleys, 0.03 eV higher), at a point near k = (0.33, 0.33, 0.33) (2 valleys, 0.13 eV higher), at a point near k = (0.33, 0.33, 0.36) (2 valleys, 0.24 eV higher) and further off at other points. Here k is in the reciprocal axes of the conventional cell. Valleys with a barrier of under 15 meV between them count as one. Where two bands cross, the interpolation can make the crossing look like a valley.", "The sums count the calculated bands' states within 1.2 eV of the band edges, with BoltzTraP2's limit on the Fermi function's argument (fd._FD_XMAX) set to 60. For the second set, our script finds the mean squared velocity at each energy in bins of 0.005 meV, on up to eight randomly shifted k-meshes.", "BoltzTraP2 interpolated the bands from 223 k-points that symmetry leaves distinct, and misses further points near the edges by about 1 meV. The crystal's lattice planes lie up to 10.2 Å apart, so each k-point near a band edge was put on a line of 16 across the zone, at right angles to those planes. As a check, the sums were repeated with lines of half as many, and with a Fourier series that is smoother from one line to the next, each time with other random shifts. That changes the given tables of Seebeck coefficients and conductivities by 2% or less, with a coefficient's size taken as at least 86 μV/K and at most 500.", "The highest power factor is sought among the dopings of 10¹⁷ to 10²¹ per cm³ that give the coefficient the carriers' own sign, and leave the Fermi level within 0.5 eV of the gap. At 600 and 900 K it is still rising at one of those limits."]}, "run_times": {"this_property": ["r²SCAN+SOC single point with band energies, 2 runs (18 atoms, 48 k-points): 18 s (bands at 28 k-points) and 34 s (bands at 91 k-points) on 16 vCPUs (AMD EPYC).", "r²SCAN+SOC single point with band energies (18 atoms, 48 k-points, bands at 146 k-points): 2.4 min on 16 vCPUs (Intel Xeon).", "BoltzTraP2, band interpolation and Boltzmann transport, 3 runs (18 atoms, 32 bands): from 67 s (223 irreducible k-points) to 98 s (115 irreducible k-points) on 4 vCPUs (AMD EPYC), summing to 4.0 min.", "BoltzTraP2, band interpolation and search for valleys (18 atoms, 32 bands, 83 irreducible k-points): 3 s on 4 vCPUs (AMD EPYC).", "Together these used 69 vCPU-minutes."]}}